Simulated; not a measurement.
{"property": "binding of a point defect to a dislocation", "host": "GaP", "host_structure": "zinc-blende", "dislocation": "perfect 60° dislocation", "burgers_vector": "1/2⟨110⟩, 3.86 Å long", "line": "⟨110⟩", "glide_plane": "{111}", "core": "Ga core", "form": "glide set, with a 5/7 ring and a single period (rings as seen along the line)", "defect": "Ge in place of Ga", "series": ["Substitutes for Ga, and its vacancy, at the perfect 60° dislocation (Ga core) in GaP, by defect", "Ge in place of Ga at the dislocations of GaP, by dislocation"], "definition": "The defect's energy in the perfect crystal less that at its best place found at the core, each over the same cell without it, so that a positive value means attraction. The defect is defined by the atoms added and removed, and may take any shape. The main value has the Fermi level at the middle of each method's own gap, and on each side the charge that HSE06 makes stable there, among those found. The cores' own bands keep their filling.", "cell": "A periodic cell of 576 atoms, 15.4 Å long along the line, has two straight dislocations of opposite sign. Each lies 19 Å from the nearest other, and the cell was strained to cancel its mean stress, except along the line. They were begun undissociated, and the cell is too small for widely split partials. The two cores are chemically unlike, and can carry opposite charges, which shifts each one's electrostatic potential. One dislocation takes the defect.", "method": "Plane-wave PAW DFT in our DFT code, at 0 K, with no vibrations or spin–orbit coupling. Every run has a cutoff of 330 eV (the middle of its fade, and below the program's default for many elements) and Gaussian smearing of 0.01 eV. r²SCAN relaxed the structures, at its own lattice. The values in HSE06 and a dielectric-dependent r²SCAN hybrid (10.7% exact exchange, which is 1/ε∞ in r²SCAN) are single points on those. Each supercell's energy follows our DFT code's search for lower electronic states, magnetic ones included. The reference is a perfect supercell of 576 atoms with the same length along the line. Forces are under 0.02 eV/Å, at the k-point (¼, ¼, ¼). Charged cells have Kumagai and Oba's correction, with r²SCAN's static permittivity (a mean of 11.4), and the two cells are aligned by the potential at the atoms farthest from the cores. A charge counts only where our own test finds its carriers bound to the defect, and not spread through the cell or along a core. A carrier that only a hybrid's own relaxation would trap is missed.", "search": "At the core the learned potential PET-MAD made 56 relaxations, from unlike sites and from random leaps. At each charge of the main search another learned potential relaxed 33 starts. DFT relaxed 29 structures: the lowest of those and some sites picked for their strain or bonding, and at other charges its own lowest and some with a bond opened. The perfect crystal was searched likewise, with 7 in DFT.", "known_errors": "This kind of calculation missed its small check against measurements. In Si, r²SCAN binds neutral O 44% and neutral B 90% more strongly than measured, and neutral Au 53% more weakly, though measurements average over sites. A weaker check of sites, mostly against images of nitride alloys, passed with 9 of 10: in eight cases in GaN, AlN and diamond (four from one experiment) r²SCAN puts the solute on the observed side of the core, as its size alone would, and in GaN it picks the dislocation that gathers more Al, but not the one that gathers more Mg. Binding energies in other hosts, and the charge levels, are unchecked. In 15 repeats, a cell with 1.8 times the atoms changed r²SCAN's binding by 0.025 eV (3%) on average, and by up to 0.08 eV (20%) for a charged dopant in GaAs. In 5, a longer line changed it by 0.016 eV (1%) on average. In 29 random cases, two searches from different seeds, one twice as wide and neither with exchanges of atoms, gave main values within 0.05 eV in 25. For a vacancy and an interstitial in SiC they differed by 0.6 and 0.7 eV (19 and 66%). In 6 cases the energy at some charge differed by over 0.1 eV, so the other charges and the levels are less sure. On 67 bindings in 14 semiconductors, r²SCAN in VASP differed by 0.024 eV (2%) on average, and at most by 0.18 eV (43%), for Cu in InP. That leaves out five in which VASP ended in another spin state, and those in which it gave no value. In 58 tests of r²SCAN, PBEsol and RPBE on small cells, these settings gave forces within 0.5% of those at 600 eV with the default cores.", "doubts": ["A charged defect's binding here includes the electrostatic potential of a charged line, which depends on the distance to the other core, and in a real crystal on its screening."], "charge": {"at_the_core": -1, "in_the_perfect_crystal": 1}, "binding_energy_eV": {"r²SCAN": 1.21, "HSE06": 1.0, "dielectric-dependent r²SCAN hybrid": 1.15}, "agreement": "All find attraction. They span 0.21 eV, or 19% of their mean size.", "by_charge": {"+1": {"r²SCAN at the core": "3 P + 1 Ga at 2.32–2.44 Å, 0.0 μB", "r²SCAN in the perfect crystal": "4 P at 2.35 Å, 0.0 μB", "binding_eV": {"r²SCAN": 0.27, "HSE06": 0.27}}, "0": {"r²SCAN at the core": "2 P + 2 Ga at 2.31–2.75 Å, 1.0 μB", "r²SCAN in the perfect crystal": "4 P at 2.42–2.43 Å, 1.0 μB", "binding_eV": {"r²SCAN": 1.54, "HSE06": 1.58}}, "−1": {"r²SCAN at the core": "2 P + 2 Ga at 2.31–2.64 Å, 0.0 μB", "r²SCAN in the perfect crystal": "4 P at 2.46–2.48 Å, 0.0 μB, and metastable, as freeing carriers to a band gains 0.06 eV"}, "−2": {"r²SCAN at the core": "2 P + 2 Ga at 2.31–2.57 Å, 1.0 μB, but not stable while the clean core is neutral, so the core itself may hold these carriers", "r²SCAN in the perfect crystal": "not calculated"}, "−3": {"r²SCAN at the core": "2 P + 2 Ga at 2.31–2.57 Å, 0.0 μB, but not stable while the clean core is neutral, so the core itself may hold these carriers", "r²SCAN in the perfect crystal": "leaves electrons in a band"}}, "charge_levels": {"about": "Transitions between the charges that count, in eV above the perfect crystal's valence edge, so with no shallow, hydrogen-like ones. HSE06 has only the charges that r²SCAN makes stable, or nearly so, in or near its gap, at the core or in the crystal. The core's are given only within the window in which the clean core stays neutral, as judged by the clean array's bands and by opening or forming a bond to trap two carriers, with like trials of one. Here it's narrowed by a deeper trap, which separate runs found by relaxing a guest's charged form without the guest.", "r²SCAN": {"crystal's_gap": 1.85, "in_the_perfect_crystal": {"+1/0": 1.67}, "window": [0.22, 1.11], "at_the_core": {"+1/0": 0.4, "0/−1": 0.51}, "binding_eV_with_the_Fermi_level_at_the_window's_ends": [0.27, 1.58]}, "HSE06": {"crystal's_gap": 2.23, "in_the_perfect_crystal": {"+1/0": 2.05}, "window": [0.28, 1.47], "at_the_core": {"+1/0": 0.74, "0/−1": 0.76}, "binding_eV_with_the_Fermi_level_at_the_window's_ends": [0.27, 1.7]}}, "by_place": {"about": "r²SCAN's binding at each unlike place that it relaxed, with the charge +1 there and in the perfect crystal.", "columns": ["x from the core's middle (Å)", "y", "the clean site's volume (% over the crystal's)", "nearest atoms", "binding (eV)"], "rows": [[2.1, 0.9, 0.0, "3 P + 1 Ga at 2.32–2.44 Å", 0.27], [1.6, 4.0, -6.6, "4 P at 2.29–2.35 Å", 0.26], [-9.1, -8.9, 0.2, "4 P at 2.35–2.36 Å", 0.04, "between the dislocations"], [-1.6, 4.0, -6.7, "4 P at 2.29–2.34 Å", 0.02], [-0.1, 1.0, 18.7, "2 P + 2 Ga at 2.30–2.83 Å", 0.02]]}, "structures_in_r²SCAN": {"about": "Of the main states. Atoms are given in Å from the guest, with z along the line, and at the core y normal to {111}. The crystal's nearest neighbours are 2.36 Å apart. A Löwdin charge depends on its basis, and suits only a comparison of the two places.", "clean_core": {"period_ang": 3.86, "in_7.71_ang_of_line": {"rings_of_3_4_5_or_7_atoms": {"5": 2, "7": 6}, "atoms_without_their_four_usual_neighbours": {"Ga bonded to 1 Ga and 2 P": 2, "Ga bonded to 1 Ga and 3 P": 2}}, "shortest_and_longest_bonds_ang": {"Ga–P": [2.28, 2.56], "Ga–Ga": [2.41, 2.41]}, "least_and_greatest_bond_angle_deg": [93, 143]}, "at_the_core": {"ang_from_the_core's_middle": 1.0, "side": "the extra half-plane's (compressed)", "clean_site's_Voronoi_volume_percent_over_the_crystal's": 18.7, "clean_site's_neighbours": {"Ga": 1, "P": 2}, "electron's_potential_energy_at_the_clean_site_over_the_far_atoms'_eV": -0.22, "nearest_atoms": "2 P + 2 Ga at 2.31–2.64 Å", "ang_off_its_site": 0.84, "host_atoms_that_moved_over_0.3_bonds": 0, "Lowdin_charge_e": 0.04, "moment_added_to_the_cell_muB": 0.0, "charge_correction_eV": 0.07, "atoms": ["Ge 0.00 0.00 0.00", "P -0.40 2.27 0.11", "P -1.93 -1.12 0.62", "Ga 2.13 -0.16 1.31", "Ga 0.05 -0.08 -2.64", "Ga -3.14 -0.41 -1.36", "Ga 2.40 -0.25 -2.49", "Ga 1.80 2.96 -0.17", "P 3.25 -1.18 -0.53", "Ga -1.26 -3.44 0.89", "Ga -1.44 2.97 -1.83", "P 2.77 2.08 1.72", "Ga -1.47 2.95 2.06", "P -1.89 -1.19 -3.20", "Ga -3.09 -0.34 2.49", "P 2.82 2.06 -2.11", "P 0.09 -4.12 -0.95", "P -0.34 2.07 -3.68"]}, "in_the_perfect_crystal": {"nearest_atoms": "4 P at 2.35 Å", "ang_off_its_site": 0.0, "host_atoms_that_moved_over_0.3_bonds": 0, "Lowdin_charge_e": 0.33, "moment_added_to_the_cell_muB": 0.0, "charge_correction_eV": 0.07, "atoms": ["Ge 0.00 0.00 0.00", "P 0.00 2.35 0.00", "P -2.22 -0.78 0.00", "P 1.11 -0.78 1.92", "P 1.11 -0.78 -1.92", "Ga 3.36 0.02 1.92", "Ga 3.36 0.02 -1.92", "Ga -1.13 3.14 1.95", "Ga -1.13 3.14 -1.95", "Ga 1.11 -3.18 1.92", "Ga 1.11 -3.18 -1.92", "Ga 2.26 3.15 0.00", "Ga -3.34 0.02 1.95", "Ga -3.34 0.02 -1.95", "Ga -2.21 -3.18 0.00", "Ga -0.02 0.02 -3.87", "Ga -0.02 0.02 3.87"]}}, "run_times": ["r²SCAN relaxation of the host alone in the dipole's cell, with a search for lower electronic states, in our DFT code (576 atoms): 45 s on one H100.", "a search of a defect's sites and shapes, with the learned potential PET-MAD, 2 runs (576 atoms): 153 to 363 s each on 16 vCPUs (AMD EPYC 9755, Intel Xeon).", "r²SCAN relaxation of the defect in the dipole's cell, with a search for lower electronic states, in our DFT code, 29 runs (576 atoms): 43 to 241 s each on one H100.", "relaxations with a learned potential, and not DFT, 9 runs (576 atoms): 3 to 15 s each on one shared H100.", "r²SCAN relaxation of the host after the guest has left, in the dipole's cell, with a search for lower electronic states, in our DFT code, 5 runs (576 atoms): 46 to 56 s each on one H100.", "HSE06 single point of the defect in the dipole's cell, with a search for lower electronic states, in our DFT code, 6 runs (576 atoms): 85 to 98 s each on one H100.", "HSE06 single point of the host alone in the dipole's cell, with a search for lower electronic states, in our DFT code (576 atoms): 85 s on one H100.", "r²SCAN relaxation of carriers that the clean core traps, in the dipole's cell, with a search for lower electronic states, in our DFT code, 6 runs (576 atoms): 64 to 160 s each on one H100.", "HSE06 single point of carriers that the clean core traps, in the dipole's cell, with a search for lower electronic states, in our DFT code, 2 runs (576 atoms): 90 to 91 s each on one H100.", "dielectric-dependent r²SCAN hybrid single point of the defect in the dipole's cell, with a search for lower electronic states, in our DFT code (576 atoms): 118 s on one H100.", "dielectric-dependent r²SCAN hybrid single point of the host alone in the dipole's cell, with a search for lower electronic states, in our DFT code (576 atoms): 116 s on one H100.", "r²SCAN relaxation of the host alone in the perfect supercell, with a search for lower electronic states, in our DFT code (576 atoms): 35 s on one H200.", "r²SCAN relaxation of the defect in the perfect supercell, with a search for lower electronic states, in our DFT code, 7 runs (576 atoms): 42 to 126 s each on one H100.", "HSE06 single point of the defect in the perfect supercell, with a search for lower electronic states, in our DFT code, 3 runs (576 atoms): 91 to 110 s each on one H100.", "HSE06 single point of the host alone in the perfect supercell, with a search for lower electronic states, in our DFT code (576 atoms): 79 s on one H200.", "dielectric-dependent r²SCAN hybrid single point of the defect in the perfect supercell, with a search for lower electronic states, in our DFT code (576 atoms): 122 s on one H100.", "dielectric-dependent r²SCAN hybrid single point of the host alone in the perfect supercell, with a search for lower electronic states, in our DFT code (576 atoms): 112 s on one H200."]}